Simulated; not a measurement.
{"formula": "Fe7RhN2", "space_group": "Fm-3m", "property": "Bader charges", "method": {"name": "r²SCAN, with Bader's analysis of the density", "program": "our DFT code", "known_error": "In our tests on over 100 crystals, our DFT code's and VASP's mean charges of an element differed by 0.01 e in the median, and by about 0.3 e at most, in perchlorates, where our DFT code's match a calculation with all the electrons."}, "notes": ["Sites are numbered by element in the order of the structure's list, and are given only where an element's atoms differ by 0.05 e or more.", "A Bader charge is not an oxidation state: in a salt it's usually smaller, and in an alloy it also counts how the atoms share the space.", "Our own script averages the atoms' charges, and gives any maximum of the density on a bond between two like atoms of a non-metal or metalloid to those atoms.", "Electrons between the atoms, as in an electride, count as an atom's unless the density has a maximum there.", "The remaining notes are on the crystal's structure and ground state.", "r²SCAN can give a metal moments that are too large, or that the real one lacks, and can choose the wrong order."], "caution": "The crystal's structure or ground state is in some doubt; see the notes after the results.", "values": {"mean_charges_e": {"Fe": 0.55, "Rh": -0.8, "N": -1.54}, "charges_of_unlike_sites_e": {"Fe1": 0.17, "Fe2": 0.62}, "mean_basin_volumes_Å3": {"Fe": 10.9, "Rh": 17.8, "N": 8.4}}, "structure": {"cell": {"a": 7.626}, "sites": [["Fe", "4a", 0, 0, 0], ["Fe", "24d", 0, 0.25, 0.25], ["Rh", "4b", 0.5, 0.5, 0.5], ["N", "8c", 0.25, 0.25, 0.25]], "relaxed_in": "r²SCAN", "starting_structure": "a calculated one, made by putting other elements into a structure from the Materials Project or the Crystallography Open Database and relaxing it with the learned potential PET-OMat"}, "ground_state": {"method": "r²SCAN", "program": "our DFT code", "energy_above_hull_meV_per_atom": 36, "magnetic_order": "ferromagnetic"}, "notes_on_the_results": {"notes": ["The remaining notes are on the crystal's structure and ground state.", "The ground state leaves out spin–orbit coupling, which is strong on Rh, and can change or remove the moments, and with them the order and any gap."]}, "run_times": {"this_property": ["Our DFT code, r²SCAN single point with Bader charges (10 atoms, 9×9×9 k-mesh, spin-polarised): 51 s on 4 vCPUs (AMD EPYC)."]}}